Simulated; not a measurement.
{"formula": "LaMg2Al", "space_group": "Cmcm", "property": "plasma frequency and Fermi velocity", "method": {"name": "r²SCAN", "program": "The DFT code and BoltzTraP2 26.3.1", "known_error": "In our tests on 28 metals, its plasma frequencies missed the measured ones by 13% in the median and were mostly too high, most of all in the magnets Fe and FeSn, at 1.7 and 2.6 times the measured."}, "notes": ["BoltzTraP2 interpolated the bands from 452 irreducible k-points. The sums over the Fermi surface are at 300 K, without spin–orbit coupling. The plasma frequency is Drude's, unscreened. All electrons are taken to have one mean free path λ, which isn't calculated. Correlations that make electrons heavier are left out."], "structure": {"cell": {"a": 4.855, "b": 11.345, "c": 7.377}, "sites": [["La", "4c", 0, 0.0863, 0.25], ["Mg", "8f", 0, 0.3666, 0.0532], ["Al", "4c", 0, 0.7985, 0.25]], "relaxed_in": "r²SCAN", "starting_structure": "a calculated one from the Alexandria database"}, "values": {"plasma_frequency_eV": 2.23, "rms_fermi_velocity_1e5_m_per_s": 3.92, "resistivity_times_mean_free_path_1e-16_ohm_m2": 40.7, "lowest_plasma_frequency_eV": 2.12, "highest_plasma_frequency_eV": 2.33, "resistivity_times_mean_free_path_along_best_axis_1e-16_ohm_m2": 37.5, "resistivity_times_mean_free_path_along_worst_axis_1e-16_ohm_m2": 44.8}, "ground_state": {"method": "r²SCAN", "program": "dft", "energy_above_hull_meV_per_atom": 43, "magnetic_order": "none"}, "notes_on_the_results": {"notes": ["The plasma frequency is 2.33 eV along a, 2.23 along c and 2.12 along b, with a root mean square of 2.23. On their own k-mesh, these sums have 0.31 states per eV and atom at the Fermi level.", "The resistivity times λ is 37.5 × 10⁻¹⁶ Ω m² along a, 40.3 along c and 44.8 along b, with a harmonic mean of 40.7."]}, "run_times": {"this_property": ["r²SCAN single point with band energies (8 atoms, 240 k-points, bands at 83 k-points): 20 s on 4 vCPUs (AMD EPYC).", "r²SCAN single point with band energies, 4 runs (8 atoms, 240 k-points): from 8 s (bands at 192 k-points) to 13 s (bands at 452 k-points) on 16 vCPUs (AMD EPYC), summing to 43 s.", "BoltzTraP2, band interpolation and Boltzmann transport, 3 runs (8 atoms, 5 bands): from 4 s (83 irreducible k-points) to 4 s (452 irreducible k-points) on 4 vCPUs (AMD EPYC), summing to 12 s.", "Together these used 14 vCPU-minutes."]}}